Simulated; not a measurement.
{"series": "Guests on Ta's site in Ta3N5 (Cmcm)", "what_changes": "the guest", "about": "These values are gathered from the members' own records, and the series may have further members that aren't given here. A pair of members is compared in the methods that have both. The methods disagree on it if two put it in opposite orders, each by more than any stated margin, and it's otherwise too close to tell if one is within that margin. Signs are counted likewise. A percentage is null where the mean size is within the margin. Agreement between methods doesn't show that they're right.", "quantities": [{"quantity": "the donor level, at which it stops being positive, in eV below the conduction-band bottom", "methods_and_checks": ["Each member is one guest atom in a supercell at one k-point, corrected for the cell's size, and usually by a larger cell in r²SCAN, which in narrow gaps has four. With VASP its structures were searched for in PBEsol and relaxed in r²SCAN, with rVV10 where that is named. The hybrids HSE06 and DD-RSH-CAM, in our DFT code, start mainly from those and from each other's, and r²SCAN's levels are set against HSE06's band edges, so the three aren't independent. Spin–orbit coupling is left out. Where an element has several sites, members may be on different ones. A value that isn't settled is left out, and the members' own records have further doubts. On 104 measured levels r²SCAN was 14% of the gap off on average, which passed our mark. It missed on 3d metals on a site and in Ge. On 105 measured levels HSE06 was 13% of the gap off on average, which passed our mark. It missed on 3d metals on a site, on interstitials and in Ge. On 98 measured levels DD-RSH-CAM was 16% of the gap off on average, which passed our mark. It missed on 3d metals on a site, on interstitials, in Ge, on single acceptors, on interstitial hydrogen and on 3d metals. The tests of the method as it's run here weren't blind: the calculation, and our rules for which values count, were refined after results on those cases had been seen, though nothing was fitted to them. In earlier blind tests against measurement, all three passed our mark on hydrogen and missed it on single donors, and r²SCAN passed it on 3d metals and missed it on single acceptors. A level in the gap is never negative, so the tally of signs says nothing here."], "members": [{"member": "Li", "note": "It is (+1/−4) in r²SCAN. It isn't settled in HSE06 and DD-RSH-CAM.", "r²SCAN": 0.98}, {"member": "Be", "note": "It is (+1/−3) in r²SCAN. It isn't settled in HSE06 and DD-RSH-CAM.", "r²SCAN": 1.07}, {"member": "B", "note": "It is (+4/−2) in r²SCAN. It isn't settled in HSE06 and DD-RSH-CAM.", "r²SCAN": 1.11}, {"member": "C", "note": "It is (+3/−1) in each method.", "r²SCAN": 1.41, "HSE06": 1.26, "DD-RSH-CAM": 1.24}, {"member": "Na", "note": "None is counted, though there may be one, in r²SCAN. It isn't settled in HSE06 and DD-RSH-CAM."}, {"member": "Mg", "r²SCAN": 1.35, "HSE06": 1.18, "DD-RSH-CAM": 1.13}, {"member": "Al", "note": "It is (+2/−2) in each method.", "r²SCAN": 1.3, "HSE06": 1.13, "DD-RSH-CAM": 1.08}, {"member": "Si", "note": "It is (+3/−1) in each method.", "r²SCAN": 1.3, "HSE06": 1.14, "DD-RSH-CAM": 1.08}, {"member": "K", "note": "It is (+2/−2) in each method.", "r²SCAN": 0.92, "HSE06": 0.87, "DD-RSH-CAM": 0.83}, {"member": "Ca", "note": "It isn't settled in HSE06 and DD-RSH-CAM.", "r²SCAN": 1.35}, {"member": "Sc", "note": "It is (+2/−2) in each method.", "r²SCAN": 1.43, "HSE06": 1.32, "DD-RSH-CAM": 1.28}, {"member": "Ti", "note": "It is (+3/−1) in each method.", "r²SCAN": 1.42, "HSE06": 1.28, "DD-RSH-CAM": 1.24}, {"member": "V", "note": "It is (+4/0) in r²SCAN and HSE06. It is (+3/0) in DD-RSH-CAM.", "r²SCAN": 1.64, "HSE06": 1.53, "DD-RSH-CAM": 1.41}, {"member": "Cr", "r²SCAN": 1.5, "HSE06": 1.9, "DD-RSH-CAM": 2.12}, {"member": "Mn", "note": "It is (+1/−1) in each method.", "r²SCAN": 1.93, "HSE06": 2.11, "DD-RSH-CAM": 2.06}, {"member": "Fe", "note": "It is (+3/−2) in r²SCAN and HSE06. It isn't settled in DD-RSH-CAM. It was also given starting structures that our other runs suggested, which other members may have lacked.", "r²SCAN": 1.21, "HSE06": 1.15}, {"member": "Co", "note": "It is (+2/−2) in r²SCAN. It isn't settled in HSE06 and DD-RSH-CAM.", "r²SCAN": 1.06}, {"member": "Ni", "note": "It is (+3/−3) in r²SCAN and HSE06. It is (+2/−3) in DD-RSH-CAM.", "r²SCAN": 1.03, "HSE06": 0.98, "DD-RSH-CAM": 1.03}, {"member": "Cu", "note": "It is (+1/−2) in r²SCAN. It is (+1/−3) in HSE06 and DD-RSH-CAM.", "r²SCAN": 1.07, "HSE06": 0.91, "DD-RSH-CAM": 0.92}, {"member": "Zn", "r²SCAN": 1.3, "HSE06": 1.12, "DD-RSH-CAM": 1.08}, {"member": "As", "note": "It is (+4/0) in r²SCAN. It isn't settled in HSE06 and DD-RSH-CAM.", "r²SCAN": 1.59}, {"member": "Sr", "note": "It isn't settled in HSE06 and DD-RSH-CAM.", "r²SCAN": 1.91}, {"member": "Zr", "note": "It is (+3/−1) in each method.", "r²SCAN": 1.61, "HSE06": 1.49, "DD-RSH-CAM": 1.45}, {"member": "Nb", "note": "None was found in each method."}, {"member": "Mo", "r²SCAN": 0.5, "HSE06": 0.6, "DD-RSH-CAM": 0.64}, {"member": "Ru", "note": "It is (+3/0) in HSE06 and DD-RSH-CAM.", "r²SCAN": 1.47, "HSE06": 1.41, "DD-RSH-CAM": 1.35}, {"member": "Pd", "note": "It is (+3/−1) in r²SCAN. It is (+2/−2) in HSE06. It is (+3/−2) in DD-RSH-CAM.", "r²SCAN": 1.08, "HSE06": 0.86, "DD-RSH-CAM": 0.81}, {"member": "Ag", "note": "It is (+2/−2) in r²SCAN. It is (+2/−3) in HSE06 and DD-RSH-CAM.", "r²SCAN": 0.93, "HSE06": 0.81, "DD-RSH-CAM": 0.78}, {"member": "Cd", "note": "It is (+3/0) in r²SCAN.", "r²SCAN": 1.28, "HSE06": 1.11, "DD-RSH-CAM": 1.06}, {"member": "Sn", "note": "It is (+3/−1) in each method.", "r²SCAN": 1.81, "HSE06": 1.63, "DD-RSH-CAM": 1.58}, {"member": "Sb", "note": "None was found in each method."}, {"member": "Ba", "note": "It is (+1/−1) in r²SCAN. It is (+1/−3) in HSE06 and DD-RSH-CAM.", "r²SCAN": 1.12, "HSE06": 0.92, "DD-RSH-CAM": 0.89}, {"member": "La", "note": "It is (+4/0) in each method.", "r²SCAN": 1.56, "HSE06": 1.54, "DD-RSH-CAM": 1.48}, {"member": "Er", "note": "It is (+2/−2) in r²SCAN. It isn't settled in HSE06 and DD-RSH-CAM. Its 4f electrons are held in the core.", "r²SCAN": 1.44}, {"member": "Hf", "note": "It is (+3/−1) in each method.", "r²SCAN": 1.62, "HSE06": 1.51, "DD-RSH-CAM": 1.47}, {"member": "W", "r²SCAN": 0.15, "HSE06": 0.08, "DD-RSH-CAM": 0.11}, {"member": "Re", "r²SCAN": 0.6, "HSE06": 0.58, "DD-RSH-CAM": 0.64}, {"member": "Ir", "note": "It is (+2/0) in HSE06. It is (+2/−1) in DD-RSH-CAM.", "r²SCAN": 1.34, "HSE06": 1.31, "DD-RSH-CAM": 1.23}, {"member": "Pt", "note": "It is (+3/−1) in each method.", "r²SCAN": 1.34, "HSE06": 1.25, "DD-RSH-CAM": 1.19}, {"member": "Au", "note": "None is counted, though there may be one, in each method."}, {"member": "Pb", "note": "It is (+3/−1) in each method.", "r²SCAN": 1.31, "HSE06": 1.24, "DD-RSH-CAM": 1.18}, {"member": "Bi", "note": "It is (+4/0) in each method.", "r²SCAN": 1.79, "HSE06": 1.67, "DD-RSH-CAM": 1.6}], "agreement": {"margin": 0.05, "all methods": {"on_each_member's_sign": {"agree": 30, "disagree": 0}, "on_each_pair's_order": {"agree": 362, "disagree": 9, "too_close_to_tell": 64}}, "HSE06 against r²SCAN": {"on_each_member's_sign": {"agree": 30, "disagree": 0}, "on_each_pair's_order": {"agree": 367, "disagree": 7, "too_close_to_tell": 61}, "mean_difference": -0.081, "mean_absolute_difference_as_percent_of_the_mean_size": 9.9, "mean_absolute_difference_in_changes_between_members_as_percent_of_their_mean_size": 28.4}, "DD-RSH-CAM against r²SCAN": {"on_each_member's_sign": {"agree": 29, "disagree": 0}, "on_each_pair's_order": {"agree": 342, "disagree": 9, "too_close_to_tell": 55}, "mean_difference": -0.109, "mean_absolute_difference_as_percent_of_the_mean_size": 13.5, "mean_absolute_difference_in_changes_between_members_as_percent_of_their_mean_size": 36.5}}}, {"quantity": "the acceptor level, at which it turns negative, in eV above the valence-band top", "methods_and_checks": ["Each member is one guest atom in a supercell at one k-point, corrected for the cell's size, and usually by a larger cell in r²SCAN, which in narrow gaps has four. With VASP its structures were searched for in PBEsol and relaxed in r²SCAN, with rVV10 where that is named. The hybrids HSE06 and DD-RSH-CAM, in our DFT code, start mainly from those and from each other's, and r²SCAN's levels are set against HSE06's band edges, so the three aren't independent. Spin–orbit coupling is left out. Where an element has several sites, members may be on different ones. A value that isn't settled is left out, and the members' own records have further doubts. On 104 measured levels r²SCAN was 14% of the gap off on average, which passed our mark. It missed on 3d metals on a site and in Ge. On 105 measured levels HSE06 was 13% of the gap off on average, which passed our mark. It missed on 3d metals on a site, on interstitials and in Ge. On 98 measured levels DD-RSH-CAM was 16% of the gap off on average, which passed our mark. It missed on 3d metals on a site, on interstitials, in Ge, on single acceptors, on interstitial hydrogen and on 3d metals. The tests of the method as it's run here weren't blind: the calculation, and our rules for which values count, were refined after results on those cases had been seen, though nothing was fitted to them. In earlier blind tests against measurement, all three passed our mark on hydrogen and missed it on single donors, and r²SCAN passed it on 3d metals and missed it on single acceptors. A level in the gap is never negative, so the tally of signs says nothing here."], "members": [{"member": "Li", "note": "It is (+1/−4) in r²SCAN. It isn't settled in HSE06 and DD-RSH-CAM.", "r²SCAN": 1.29}, {"member": "Be", "note": "It is (+1/−3) in r²SCAN. It isn't settled in HSE06 and DD-RSH-CAM.", "r²SCAN": 1.2}, {"member": "B", "note": "It is (+4/−2) in r²SCAN. It isn't settled in HSE06 and DD-RSH-CAM.", "r²SCAN": 1.16}, {"member": "C", "note": "It is (+3/−1) in each method.", "r²SCAN": 0.86, "HSE06": 1.01, "DD-RSH-CAM": 1.07}, {"member": "Na", "note": "It is (0/−4) in r²SCAN. It isn't settled in HSE06 and DD-RSH-CAM.", "r²SCAN": 1.12}, {"member": "Al", "note": "It is (+2/−2) in each method.", "r²SCAN": 0.97, "HSE06": 1.14, "DD-RSH-CAM": 1.23}, {"member": "Si", "note": "It is (+3/−1) in each method.", "r²SCAN": 0.97, "HSE06": 1.13, "DD-RSH-CAM": 1.23}, {"member": "K", "note": "It is (+2/−2) in each method.", "r²SCAN": 1.35, "HSE06": 1.4, "DD-RSH-CAM": 1.48}, {"member": "Sc", "note": "It is (+2/−2) in each method.", "r²SCAN": 0.84, "HSE06": 0.95, "DD-RSH-CAM": 1.03}, {"member": "Ti", "note": "It is (+3/−1) in each method.", "r²SCAN": 0.85, "HSE06": 0.99, "DD-RSH-CAM": 1.07}, {"member": "V", "r²SCAN": 1.69, "HSE06": 1.41, "DD-RSH-CAM": 1.13}, {"member": "Cr", "r²SCAN": 0.99, "HSE06": 0.69, "DD-RSH-CAM": 0.44}, {"member": "Mn", "note": "It is (+1/−1) in each method.", "r²SCAN": 0.34, "HSE06": 0.16, "DD-RSH-CAM": 0.25}, {"member": "Fe", "note": "It is (+3/−2) in r²SCAN and HSE06. It isn't settled in DD-RSH-CAM. It was also given starting structures that our other runs suggested, which other members may have lacked.", "r²SCAN": 1.06, "HSE06": 1.13}, {"member": "Co", "note": "It is (+2/−2) in r²SCAN. It isn't settled in HSE06 and DD-RSH-CAM.", "r²SCAN": 1.21}, {"member": "Ni", "note": "It is (+3/−3) in r²SCAN and HSE06. It is (+2/−3) in DD-RSH-CAM.", "r²SCAN": 1.24, "HSE06": 1.29, "DD-RSH-CAM": 1.28}, {"member": "Cu", "note": "It is (+1/−2) in r²SCAN. It is (+1/−3) in HSE06 and DD-RSH-CAM.", "r²SCAN": 1.2, "HSE06": 1.36, "DD-RSH-CAM": 1.39}, {"member": "As", "note": "It is (0/−2) in r²SCAN. It isn't settled in HSE06 and DD-RSH-CAM.", "r²SCAN": 1.79}, {"member": "Zr", "note": "It is (+3/−1) in each method.", "r²SCAN": 0.66, "HSE06": 0.78, "DD-RSH-CAM": 0.86}, {"member": "Nb", "note": "None was found in each method."}, {"member": "Mo", "r²SCAN": 1.99, "HSE06": 1.95, "DD-RSH-CAM": 1.93}, {"member": "Ru", "r²SCAN": 1.41, "HSE06": 1.23, "DD-RSH-CAM": 1.28}, {"member": "Pd", "note": "It is (+3/−1) in r²SCAN. It is (+2/−2) in HSE06. It is (+3/−2) in DD-RSH-CAM.", "r²SCAN": 1.19, "HSE06": 1.41, "DD-RSH-CAM": 1.5}, {"member": "Ag", "note": "It is (+2/−2) in r²SCAN. It is (+2/−3) in HSE06 and DD-RSH-CAM.", "r²SCAN": 1.34, "HSE06": 1.46, "DD-RSH-CAM": 1.53}, {"member": "Sn", "note": "It is (+3/−1) in each method.", "r²SCAN": 0.46, "HSE06": 0.65, "DD-RSH-CAM": 0.73}, {"member": "Sb", "note": "None was found in each method."}, {"member": "Ba", "note": "It is (+1/−1) in r²SCAN. It is (+1/−3) in HSE06 and DD-RSH-CAM.", "r²SCAN": 1.15, "HSE06": 1.35, "DD-RSH-CAM": 1.42}, {"member": "La", "note": "It is (0/−2) in each method.", "r²SCAN": 1.33, "HSE06": 1.42, "DD-RSH-CAM": 1.48}, {"member": "Er", "note": "It is (+2/−2) in r²SCAN. It isn't settled in HSE06 and DD-RSH-CAM. Its 4f electrons are held in the core.", "r²SCAN": 0.83}, {"member": "Hf", "note": "It is (+3/−1) in each method.", "r²SCAN": 0.65, "HSE06": 0.76, "DD-RSH-CAM": 0.84}, {"member": "W", "note": "None was found in each method."}, {"member": "Re", "r²SCAN": 2.0, "HSE06": 2.02, "DD-RSH-CAM": 1.97}, {"member": "Ir", "note": "It is (+2/−1) in DD-RSH-CAM.", "r²SCAN": 1.01, "HSE06": 1.01, "DD-RSH-CAM": 1.08}, {"member": "Pt", "note": "It is (+3/−1) in each method.", "r²SCAN": 0.93, "HSE06": 1.02, "DD-RSH-CAM": 1.12}, {"member": "Au", "note": "It is (0/−2) in each method.", "r²SCAN": 1.31, "HSE06": 1.25, "DD-RSH-CAM": 1.21}, {"member": "Pb", "note": "It is (+3/−1) in each method.", "r²SCAN": 0.96, "HSE06": 1.03, "DD-RSH-CAM": 1.13}, {"member": "Bi", "note": "It is (0/−2) in each method.", "r²SCAN": 1.33, "HSE06": 1.38, "DD-RSH-CAM": 1.45}], "agreement": {"margin": 0.05, "all methods": {"on_each_member's_sign": {"agree": 27, "disagree": 0}, "on_each_pair's_order": {"agree": 257, "disagree": 32, "too_close_to_tell": 62}}, "HSE06 against r²SCAN": {"on_each_member's_sign": {"agree": 27, "disagree": 0}, "on_each_pair's_order": {"agree": 273, "disagree": 18, "too_close_to_tell": 60}, "mean_difference": 0.0481, "mean_absolute_difference_as_percent_of_the_mean_size": 11.2, "mean_absolute_difference_in_changes_between_members_as_percent_of_their_mean_size": 34.2}, "DD-RSH-CAM against r²SCAN": {"on_each_member's_sign": {"agree": 26, "disagree": 0}, "on_each_pair's_order": {"agree": 240, "disagree": 31, "too_close_to_tell": 54}, "mean_difference": 0.0812, "mean_absolute_difference_as_percent_of_the_mean_size": 17.7, "mean_absolute_difference_in_changes_between_members_as_percent_of_their_mean_size": 49.8}}}, {"quantity": "formation energy from the elements at 0 K, with the Fermi level in mid-gap, in eV", "methods_and_checks": ["The guest comes from its element at 0 K, and any atom that it replaces returns to its own, so no compound limits their chemical potentials. The Fermi level is in the middle of HSE06's gap, and each method has its own lowest charge there. The elements have r²SCAN's structures and magnetic orders in each method, but for weak moments and moves worth under 0.05 eV, and any change that r²SCAN found in a larger supercell is added in each. Unless it's noted otherwise, the r²SCAN and rev-vdW-DF2 values are VASP's, shifted by our DFT code's difference from it on single points in r²SCAN. The HSE06 value comes from the same code and supercells as its levels, with no dispersion forces. The rev-vdW-DF2 value comes from single points in VASP on r²SCAN's structures and spins, at each charge within 0.5 eV of the lowest in r²SCAN. HSE06's and rev-vdW-DF2's formation energies haven't been checked against measurements."], "members": [{"member": "Li", "r²SCAN": 5.1, "rev-vdW-DF2": 4.92}, {"member": "Be", "note": "The charge in mid-gap is +1 in r²SCAN, −3 in rev-vdW-DF2.", "r²SCAN": 4.87, "rev-vdW-DF2": 4.49}, {"member": "B", "note": "The charge in mid-gap is +4 in r²SCAN, −2 in rev-vdW-DF2.", "r²SCAN": 4.28, "rev-vdW-DF2": 3.9}, {"member": "C", "note": "HSE06's value rests on elemental Ta, and a hybrid is poorly suited to a metal with partly filled d bands.", "r²SCAN": 6.58, "HSE06": 6.62, "rev-vdW-DF2": 5.96}, {"member": "Na", "r²SCAN": 6.85, "rev-vdW-DF2": 6.33}, {"member": "Mg", "r²SCAN": 4.04, "rev-vdW-DF2": 3.57}, {"member": "Al", "note": "The charge in mid-gap is −2 in r²SCAN, +2 in HSE06, −2 in rev-vdW-DF2. HSE06's value rests on elemental Ta, and a hybrid is poorly suited to a metal with partly filled d bands.", "r²SCAN": 2.68, "HSE06": 2.91, "rev-vdW-DF2": 2.27}, {"member": "Si", "note": "HSE06's value rests on elemental Ta, and a hybrid is poorly suited to a metal with partly filled d bands.", "r²SCAN": 2.99, "HSE06": 3.07, "rev-vdW-DF2": 2.54}, {"member": "K", "note": "HSE06's value rests on elemental Ta, and a hybrid is poorly suited to a metal with partly filled d bands.", "r²SCAN": 7.23, "HSE06": 7.41, "rev-vdW-DF2": 6.79}, {"member": "Ca", "r²SCAN": 3.57, "rev-vdW-DF2": 2.98}, {"member": "Sc", "note": "HSE06's value rests on elemental Sc and Ta, and a hybrid is poorly suited to a metal with partly filled d bands.", "r²SCAN": 0.39, "HSE06": 0.47, "rev-vdW-DF2": 0.12}, {"member": "Ti", "note": "HSE06's value rests on elemental Ta and Ti, and a hybrid is poorly suited to a metal with partly filled d bands.", "r²SCAN": 0.33, "HSE06": 0.39, "rev-vdW-DF2": 0.18}, {"member": "V", "note": "HSE06's value rests on elemental Ta and V, and a hybrid is poorly suited to a metal with partly filled d bands.", "r²SCAN": 1.66, "HSE06": 1.71, "rev-vdW-DF2": 1.47}, {"member": "Cr", "note": "The charge in mid-gap is −1 in r²SCAN, −2 in HSE06, 0 in rev-vdW-DF2. HSE06's value rests on elemental Cr and Ta, and a hybrid is poorly suited to a magnetic metal.", "r²SCAN": 3.6, "HSE06": 3.8, "rev-vdW-DF2": 3.28}, {"member": "Mn", "note": "HSE06's value rests on elemental Mn and Ta, and a hybrid is poorly suited to a magnetic metal.", "r²SCAN": 3.7, "HSE06": 4.07, "rev-vdW-DF2": 3.6}, {"member": "Fe", "note": "The charge in mid-gap is −2 in r²SCAN, −2 in HSE06, −1 in rev-vdW-DF2. HSE06's value rests on elemental Fe and Ta, and a hybrid is poorly suited to a magnetic metal. It was also given starting structures that our other runs suggested, which other members may have lacked.", "r²SCAN": 5.6, "HSE06": 5.23, "rev-vdW-DF2": 5.58}, {"member": "Co", "r²SCAN": 6.25, "rev-vdW-DF2": 6.05}, {"member": "Cu", "note": "The charge in mid-gap is +2 in r²SCAN, +1 in HSE06, +2 in rev-vdW-DF2. HSE06's value rests on elemental Ta, and a hybrid is poorly suited to a metal with partly filled d bands.", "r²SCAN": 7.69, "HSE06": 7.42, "rev-vdW-DF2": 7.5}, {"member": "As", "r²SCAN": 5.96, "rev-vdW-DF2": 5.51}, {"member": "Zr", "note": "HSE06's value rests on elemental Ta and Zr, and a hybrid is poorly suited to a metal with partly filled d bands.", "r²SCAN": -0.42, "HSE06": -0.39, "rev-vdW-DF2": -0.49}, {"member": "Nb", "note": "HSE06's value rests on elemental Nb and Ta, and a hybrid is poorly suited to a metal with partly filled d bands.", "r²SCAN": 0.53, "HSE06": 0.52, "rev-vdW-DF2": 0.48}, {"member": "Mo", "note": "HSE06's value rests on elemental Mo and Ta, and a hybrid is poorly suited to a metal with partly filled d bands.", "r²SCAN": 2.44, "HSE06": 2.6, "rev-vdW-DF2": 2.27}, {"member": "Ru", "note": "HSE06's value rests on elemental Ru and Ta, and a hybrid is poorly suited to a metal with partly filled d bands.", "r²SCAN": 6.03, "HSE06": 6.08, "rev-vdW-DF2": 5.93}, {"member": "Ag", "note": "HSE06's value rests on elemental Ta, and a hybrid is poorly suited to a metal with partly filled d bands.", "r²SCAN": 8.65, "HSE06": 8.53, "rev-vdW-DF2": 8.15}, {"member": "In", "r²SCAN": 5.92, "rev-vdW-DF2": 5.77}, {"member": "Sn", "note": "HSE06's value rests on elemental Ta, and a hybrid is poorly suited to a metal with partly filled d bands.", "r²SCAN": 5.25, "HSE06": 5.4, "rev-vdW-DF2": 5.0}, {"member": "Sb", "note": "HSE06's value rests on elemental Ta, and a hybrid is poorly suited to a metal with partly filled d bands.", "r²SCAN": 5.36, "HSE06": 5.39, "rev-vdW-DF2": 5.24}, {"member": "Ba", "note": "The charge in mid-gap is +1 in r²SCAN, +1 in HSE06, −3 in rev-vdW-DF2. HSE06's value rests on elemental Ta, and a hybrid is poorly suited to a metal with partly filled d bands.", "r²SCAN": 6.41, "HSE06": 6.24, "rev-vdW-DF2": 5.65}, {"member": "La", "note": "HSE06's value rests on elemental La and Ta, and a hybrid is poorly suited to a metal with partly filled d bands.", "r²SCAN": 2.79, "HSE06": 2.71, "rev-vdW-DF2": 2.61}, {"member": "Ce", "r²SCAN": 0.81, "rev-vdW-DF2": 0.74}, {"member": "Gd", "note": "The shift of VASP's values is 0.25 eV upwards. The 4f electrons of Gd are held in the core, in the metal too, which may move all these values alike by some tenths of an eV. Its 4f electrons are held in the core.", "r²SCAN": 1.61, "rev-vdW-DF2": 1.4}, {"member": "Er", "note": "The shift of VASP's values is 0.33 eV upwards. The 4f electrons of Er are held in the core, in the metal too, which may move all these values alike by some tenths of an eV. Its 4f electrons are held in the core.", "r²SCAN": 1.03, "rev-vdW-DF2": 0.88}, {"member": "Hf", "note": "HSE06's value rests on elemental Hf and Ta, and a hybrid is poorly suited to a metal with partly filled d bands. The shift of VASP's values is 0.22 eV upwards.", "r²SCAN": -0.62, "HSE06": -0.52, "rev-vdW-DF2": -0.62}, {"member": "W", "note": "HSE06's value rests on elemental Ta and W, and a hybrid is poorly suited to a metal with partly filled d bands.", "r²SCAN": 1.8, "HSE06": 1.93, "rev-vdW-DF2": 1.66}, {"member": "Re", "note": "HSE06's value rests on elemental Re and Ta, and a hybrid is poorly suited to a metal with partly filled d bands. The shift of VASP's values is 0.30 eV downwards.", "r²SCAN": 3.62, "HSE06": 3.79, "rev-vdW-DF2": 3.45}, {"member": "Ir", "note": "HSE06's value rests on elemental Ir and Ta, and a hybrid is poorly suited to a metal with partly filled d bands.", "r²SCAN": 7.02, "HSE06": 6.94, "rev-vdW-DF2": 6.63}, {"member": "Pt", "note": "HSE06's value rests on elemental Pt and Ta, and a hybrid is poorly suited to a metal with partly filled d bands.", "r²SCAN": 7.29, "HSE06": 7.26, "rev-vdW-DF2": 6.84}, {"member": "Au", "note": "HSE06's value rests on elemental Ta, and a hybrid is poorly suited to a metal with partly filled d bands.", "r²SCAN": 9.43, "HSE06": 9.88, "rev-vdW-DF2": 8.86}, {"member": "Pb", "note": "HSE06's value rests on elemental Ta, and a hybrid is poorly suited to a metal with partly filled d bands.", "r²SCAN": 7.8, "HSE06": 8.01, "rev-vdW-DF2": 7.49}, {"member": "Bi", "note": "HSE06's value rests on elemental Ta, and a hybrid is poorly suited to a metal with partly filled d bands.", "r²SCAN": 7.55, "HSE06": 7.65, "rev-vdW-DF2": 7.24}], "agreement": {"margin": 0.1, "all methods": {"on_each_member's_sign": {"agree": 40, "disagree": 0}, "on_each_pair's_order": {"agree": 751, "disagree": 7, "too_close_to_tell": 22}}, "rev-vdW-DF2 against r²SCAN": {"on_each_member's_sign": {"agree": 40, "disagree": 0}, "on_each_pair's_order": {"agree": 758, "disagree": 3, "too_close_to_tell": 19}, "mean_difference": -0.286, "mean_absolute_difference_as_percent_of_the_mean_size": 6.5, "mean_absolute_difference_in_changes_between_members_as_percent_of_their_mean_size": 6.8}, "HSE06 against r²SCAN": {"on_each_member's_sign": {"agree": 28, "disagree": 0}, "on_each_pair's_order": {"agree": 366, "disagree": 4, "too_close_to_tell": 8}, "mean_difference": 0.0621, "mean_absolute_difference_as_percent_of_the_mean_size": 3.2, "mean_absolute_difference_in_changes_between_members_as_percent_of_their_mean_size": 5.5}}}, {"quantity": "its charge with the Fermi level in mid-gap", "methods_and_checks": ["Each member is one guest atom in a supercell at one k-point, corrected for the cell's size, and usually by a larger cell in r²SCAN, which in narrow gaps has four. With VASP its structures were searched for in PBEsol and relaxed in r²SCAN, with rVV10 where that is named. The hybrids HSE06 and DD-RSH-CAM, in our DFT code, start mainly from those and from each other's, and r²SCAN's levels are set against HSE06's band edges, so the three aren't independent. Spin–orbit coupling is left out. Where an element has several sites, members may be on different ones. A value that isn't settled is left out, and the members' own records have further doubts. On 104 measured levels r²SCAN was 14% of the gap off on average, which passed our mark. It missed on 3d metals on a site and in Ge. On 105 measured levels HSE06 was 13% of the gap off on average, which passed our mark. It missed on 3d metals on a site, on interstitials and in Ge. On 98 measured levels DD-RSH-CAM was 16% of the gap off on average, which passed our mark. It missed on 3d metals on a site, on interstitials, in Ge, on single acceptors, on interstitial hydrogen and on 3d metals. The tests of the method as it's run here weren't blind: the calculation, and our rules for which values count, were refined after results on those cases had been seen, though nothing was fitted to them. In earlier blind tests against measurement, all three passed our mark on hydrogen and missed it on single donors, and r²SCAN passed it on 3d metals and missed it on single acceptors. In the tallies, a charge of 0 or two equal charges count as too close to tell."], "members": [{"member": "Li", "r²SCAN": 1.0}, {"member": "Be", "r²SCAN": 1.0}, {"member": "B", "r²SCAN": 4.0}, {"member": "C", "r²SCAN": -1.0, "HSE06": -1.0, "DD-RSH-CAM": -1.0}, {"member": "Na", "r²SCAN": -4.0}, {"member": "Mg", "r²SCAN": -3.0}, {"member": "Al", "r²SCAN": -2.0, "HSE06": 2.0, "DD-RSH-CAM": 2.0}, {"member": "Si", "r²SCAN": -1.0, "HSE06": -1.0, "DD-RSH-CAM": 3.0}, {"member": "K", "r²SCAN": 2.0, "HSE06": 2.0, "DD-RSH-CAM": 2.0}, {"member": "Ca", "r²SCAN": -3.0}, {"member": "Sc", "r²SCAN": -2.0, "HSE06": -2.0, "DD-RSH-CAM": -2.0}, {"member": "Ti", "r²SCAN": -1.0, "HSE06": -1.0, "DD-RSH-CAM": -1.0}, {"member": "V", "r²SCAN": 0.0, "HSE06": 0.0, "DD-RSH-CAM": -1.0}, {"member": "Cr", "r²SCAN": -1.0, "HSE06": -2.0, "DD-RSH-CAM": -2.0}, {"member": "Mn", "r²SCAN": -1.0, "HSE06": -1.0, "DD-RSH-CAM": -2.0}, {"member": "Fe", "note": "It was also given starting structures that our other runs suggested, which other members may have lacked.", "r²SCAN": -2.0, "HSE06": -2.0}, {"member": "Co", "r²SCAN": 2.0}, {"member": "Ni", "DD-RSH-CAM": 2.0}, {"member": "Cu", "r²SCAN": 2.0, "HSE06": 1.0, "DD-RSH-CAM": 1.0}, {"member": "As", "r²SCAN": 0.0}, {"member": "Zr", "r²SCAN": -1.0, "HSE06": -1.0, "DD-RSH-CAM": -1.0}, {"member": "Nb", "r²SCAN": 0.0, "HSE06": 0.0, "DD-RSH-CAM": 0.0}, {"member": "Mo", "r²SCAN": 1.0, "HSE06": 1.0, "DD-RSH-CAM": 1.0}, {"member": "Ru", "r²SCAN": 0.0, "HSE06": 0.0, "DD-RSH-CAM": 0.0}, {"member": "Ag", "r²SCAN": 2.0, "HSE06": 2.0, "DD-RSH-CAM": 2.0}, {"member": "In", "r²SCAN": -2.0}, {"member": "Sn", "r²SCAN": -1.0, "HSE06": -1.0, "DD-RSH-CAM": -1.0}, {"member": "Sb", "r²SCAN": 0.0, "HSE06": 0.0, "DD-RSH-CAM": 0.0}, {"member": "Ba", "r²SCAN": 1.0, "HSE06": 1.0, "DD-RSH-CAM": 1.0}, {"member": "La", "r²SCAN": 0.0, "HSE06": 0.0, "DD-RSH-CAM": 0.0}, {"member": "Ce", "r²SCAN": -1.0}, {"member": "Gd", "note": "Its 4f electrons are held in the core.", "r²SCAN": -2.0}, {"member": "Er", "note": "Its 4f electrons are held in the core.", "r²SCAN": -2.0}, {"member": "Hf", "r²SCAN": -1.0, "HSE06": -1.0, "DD-RSH-CAM": -1.0}, {"member": "W", "r²SCAN": 1.0, "HSE06": 1.0, "DD-RSH-CAM": 1.0}, {"member": "Re", "r²SCAN": 2.0, "HSE06": 2.0, "DD-RSH-CAM": 2.0}, {"member": "Ir", "r²SCAN": -1.0, "HSE06": -1.0, "DD-RSH-CAM": -1.0}, {"member": "Pt", "r²SCAN": -1.0, "HSE06": -1.0, "DD-RSH-CAM": -1.0}, {"member": "Au", "r²SCAN": 0.0, "HSE06": 0.0, "DD-RSH-CAM": 0.0}, {"member": "Pb", "r²SCAN": -1.0, "HSE06": -1.0, "DD-RSH-CAM": -1.0}, {"member": "Bi", "r²SCAN": 0.0, "HSE06": 0.0, "DD-RSH-CAM": 0.0}], "agreement": {"all methods": {"on_each_member's_sign": {"agree": 19, "disagree": 2, "too_close_to_tell": 7}, "on_each_pair's_order": {"agree": 237, "disagree": 36, "too_close_to_tell": 105}}, "HSE06 against r²SCAN": {"on_each_member's_sign": {"agree": 20, "disagree": 1, "too_close_to_tell": 7}, "on_each_pair's_order": {"agree": 260, "disagree": 22, "too_close_to_tell": 96}, "mean_difference": 0.0714, "mean_absolute_difference_as_percent_of_the_mean_size": 21.4, "mean_absolute_difference_in_changes_between_members_as_percent_of_their_mean_size": 31.1}, "DD-RSH-CAM against r²SCAN": {"on_each_member's_sign": {"agree": 18, "disagree": 2, "too_close_to_tell": 7}, "on_each_pair's_order": {"agree": 214, "disagree": 35, "too_close_to_tell": 102}, "mean_difference": 0.148, "mean_absolute_difference_as_percent_of_the_mean_size": 46.2, "mean_absolute_difference_in_changes_between_members_as_percent_of_their_mean_size": 62.9}}}, {"quantity": "the distance from the guest to its nearest atom at that charge, in Å", "methods_and_checks": ["It is VASP's, in the first supercell, after a search in PBEsol, and wasn't checked against measurement. Each functional relaxes from the last one's structure, and stops once it's predicted to gain under 8 meV more (16 in r²SCAN, after its first step), so distances may be a few hundredths of an Å off its own minimum, or still the last one's."], "members": [{"member": "Li", "r²SCAN": 2.07}, {"member": "Be", "r²SCAN": 1.72}, {"member": "B", "r²SCAN": 1.45}, {"member": "C", "r²SCAN": 1.37}, {"member": "Na", "r²SCAN": 2.17}, {"member": "Mg", "r²SCAN": 2.06}, {"member": "Al", "r²SCAN": 1.93}, {"member": "Si", "r²SCAN": 1.75}, {"member": "K", "r²SCAN": 2.43}, {"member": "Ca", "r²SCAN": 2.19}, {"member": "Sc", "r²SCAN": 2.12}, {"member": "Ti", "r²SCAN": 2.04}, {"member": "V", "r²SCAN": 1.76}, {"member": "Cr", "r²SCAN": 1.88}, {"member": "Mn", "r²SCAN": 1.94}, {"member": "Fe", "note": "It was also given starting structures that our other runs suggested, which other members may have lacked.", "r²SCAN": 1.98}, {"member": "Co", "r²SCAN": 1.77}, {"member": "Cu", "r²SCAN": 1.8}, {"member": "As", "r²SCAN": 1.8}, {"member": "Zr", "r²SCAN": 2.12}, {"member": "Nb", "r²SCAN": 1.93}, {"member": "Mo", "r²SCAN": 1.79}, {"member": "Ru", "r²SCAN": 1.92}, {"member": "Ag", "r²SCAN": 2.23}, {"member": "In", "r²SCAN": 2.05}, {"member": "Sn", "r²SCAN": 2.02}, {"member": "Sb", "r²SCAN": 2.0}, {"member": "Ba", "r²SCAN": 2.61}, {"member": "La", "r²SCAN": 2.33}, {"member": "Ce", "r²SCAN": 2.16}, {"member": "Gd", "note": "Its 4f electrons are held in the core.", "r²SCAN": 2.2}, {"member": "Er", "note": "Its 4f electrons are held in the core.", "r²SCAN": 2.18}, {"member": "Hf", "r²SCAN": 2.1}, {"member": "W", "r²SCAN": 1.83}, {"member": "Re", "r²SCAN": 1.77}, {"member": "Ir", "r²SCAN": 2.03}, {"member": "Pt", "r²SCAN": 2.06}, {"member": "Au", "r²SCAN": 2.05}, {"member": "Pb", "r²SCAN": 2.06}, {"member": "Bi", "r²SCAN": 2.1}]}]}